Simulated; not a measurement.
{"formula": "Sr3MgZn3", "space_group": "Cmcm", "property": "magnetic moments under pressure", "method": {"name": "r²SCAN, from cells of slightly less and more volume with the shape and atoms relaxed, at 0 K", "program": "dft", "known_error": "In our tests of r²SCAN on three strongly magnetic metals, the net moment's fall with pressure was within 12% of the measured one in two of them, but three times too small in YFe₂, and in 29 crystals whose d ln m/d ln V was 1 or more, another meta-GGA found no magnetic order in half, and typically differed by a factor of two in the rest."}, "caution": "Some of these results are doubtful; see the notes after them.", "structure": {"cell": {"a": 4.772, "b": 11.578, "c": 14.993}, "sites": [["Sr", "4c", 0, -0.006, 0.25], ["Sr", "8f", 0, 0.285, 0.1047], ["Mg", "4a", 0, 0, 0], ["Zn", "4c", 0, 0.6881, 0.25], ["Zn", "8f", 0, 0.4261, 0.5961]], "relaxed_in": "r²SCAN", "starting_structure": "a calculated one from the Alexandria database"}, "values": {"log_moment_slope_with_log_volume": null, "hydrostatic_bulk_modulus_GPa": 28.0}, "ground_state": {"method": "r²SCAN", "program": "dft", "energy_above_hull_meV_per_atom": 15, "magnetic_order": "ferromagnetic"}, "notes_on_the_results": {"notes": ["With 2% less and more volume (steps of 0.02 in ln V), and the shape and atoms relaxed, in the same magnetic order, the pressure changes by +0.59 and −0.53 GPa, which is a bulk modulus of 28.0 GPa. Each 1% of volume changes a by 0.14%, b by 0.39% and c by 0.47%.", "The integral of the spin density's size, which is 0.11 μB per atom, changes by +0.75% when squeezed and by +0.53% when stretched. Those make no single slope, as where the spin state changes. The squeezed side alone gives a d ln m/d ln V of −0.38 and the stretched side 0.27, and neither counts as a result.", "The remaining notes are on the crystal's structure and ground state.", "DFT often gives a metal weak moments that the real one lacks, so this one's may not be real."]}, "run_times": {"this_property": ["r²SCAN relaxation in a fixed cell, 8 runs (14 atoms, 288 k-points, spin-polarised): from 54 s to 4.7 min (both of those: 2 steps) on 16 vCPUs, summing to 20 min."]}}